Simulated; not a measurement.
{"formula": "CdTe", "space_group": "P6_3mc", "property": "point defect", "of": {"defect": "Y on Cd's site"}, "method": {"name": "DD-RSH-CAM supercell at one k-point, with the atoms held where r²SCAN+rVV10 left them after a search in PBEsol, and corrected for its size", "program": "VASP 6.6.1, with our DFT code for the band gap and the permittivities, and pydefect 0.10.1 for the correction", "known_error": "Seventeen donors' levels were 0.19 eV from measured ones on average, but the six deeper than 0.1 eV were 0.4 off and the worst 1.7."}, "notes": ["Charges from +1 to −1 were calculated, in a supercell of 48 atoms whose images lie 11.9 Å apart. There, at one mean-value k-point, away from Γ, VASP relaxed nine defect structures with PBEsol, and then, with r²SCAN+rVV10, the best at each charge that the defect held. A relaxation stops, often at its first step in the second functional, once it is predicted to gain under 4 meV more in the first or 8 meV in the second, and that gain is counted. One that runs out of steps may have up to 50 meV left. The size correction (after Kumagai and Oba) uses a static permittivity of 10.0 to 10.4 by axis.", "VASP then ran DD-RSH-CAM on four of the defect's structures and on the perfect cell, with the atoms held. Those are the states that were stable in r²SCAN or might become so, and the hybrid hasn't tested any other charge. The valence-band top is the perfect cell's highest level, moved by r²SCAN's step from its k-point to the true top, and the gap of 2.0 eV is DD-RSH-CAM's by our DFT code. These values leave out spin–orbit coupling, which narrows the ground state's gap by 0.26 eV. DD-RSH-CAM's share of exact exchange falls from 100% at short range to 14% at long range, which is the inverse of the crystal's electronic permittivity, and is half way between at 0.4 Å.", "Only the nearest neighbours are listed, so longer bonds may be left out.", "A shallow level's depth isn't the hybrid's own, since the model takes its mass and permittivity from the study in r²SCAN.", "The remaining notes are on the crystal's structure and ground state.", "The gap in r²SCAN+rVV10 is typically 20 to 30% too narrow, by our tests.", "With spin–orbit coupling a gap in r²SCAN+rVV10 is usually too narrow, so it needn't be nearer the real one than the gap without."], "caution": "Some of these results are doubtful; see the notes after them.", "structure": {"cell": {"a": 4.605, "c": 7.55}, "sites": [["Cd", "2b", "1/3", "2/3", 0], ["Te", "2b", "1/3", "2/3", 0.3742]], "relaxed_in": "r²SCAN+rVV10", "starting_structure": "a calculated one from the Materials Project"}, "values": {"host_band_gap_eV": 2.03, "stable_charges": [1, 0], "transition_levels": [{"charges": "+1/0", "above_valence_band_eV": 2.01, "below_conduction_band_eV": 0.01, "kind": "shallow donor"}]}, "ground_state": {"method": "r²SCAN+rVV10", "program": "our DFT code", "energy_above_hull_meV_per_atom": 0, "magnetic_order": "none"}, "notes_on_the_results": {"notes": ["As the Fermi level rises through the gap, the defect's charge goes from +1 to 0. (+1/0) is shallow: no deeper state of its electron was found, and a hydrogen-like model with a calculated band mass of 0.11 free-electron masses binds it by roughly 0.015 eV. No negative state was found to be stable in the gap (though the crossing (+1/−1) lies only 0.30 eV inside the conduction band).", "Counting from the valence-band top, the study from r²SCAN+rVV10's energies, in HSE06's gap of 1.6 eV, has (+1/0) shallow, about 0.015 eV from the conduction-band bottom by a hydrogen-like model.", "At a charge of +1, it has 4 Te at 2.94 Å, where Cd had 4 Te at 2.82 Å.", "At a charge of −1 the extra electrons spread widely from each of the search's usual starting structures that settled in PBEsol, whose conduction band lies too low. So four distorted starting structures were relaxed again at a k-point where that band lies 0.49 eV higher. The lowest structure that kept those electrons localised was relaxed in r²SCAN+rVV10 at the usual k-point, and kept them there too.", "These further numbers aren't settled. Another state at a charge of 0 isn't counted, since some of the charge is in a band. If it is counted, then by DD-RSH-CAM's own states, at +1, 0 and −1, (+1/0) lies 0.55 eV inside the conduction band. The energy of so spread an electron depends on the cell. At its one k-point, the perfect crystal's lowest empty level lies 0.96 eV above the conduction-band bottom, and the electron gains up to 0.21 eV by exchange with itself.", "Another form of this crystal is 3 meV per atom lower, so this one may be unstable to a distortion that this supercell can't hold."]}, "run_times": {"this_property": ["Our DFT code, r²SCAN DFPT permittivity and Born charges with their ground state (4 atoms, 196 k-points, 600-point k-mesh for the density and further k-points of its own for the field's response): 92 s on 4 vCPUs (AMD EPYC).", "Our DFT code, RPA@r²SCAN dielectric matrix at one q-point with its ground state (4 atoms, 4 k-points, 1,244 empty bands, 150 eV screening cutoff): 8 s on 16 vCPUs (AMD EPYC).", "Our DFT code, DD-RSH-CAM single point (4 atoms, 144 k-points): 27 s on 16 vCPUs (AMD EPYC).", "Our DFT code, r²SCAN single point, 2 runs (4 atoms): 6 s (75 k-points) and 7 s (320 k-points) on 4 vCPUs (AMD EPYC).", "Our DFT code, r²SCAN single point with band energies, 3 runs (4 atoms): from 6 s (75 k-points, bands at 3 k-points) to 10 s (75 k-points, bands at 60 k-points) on 4 vCPUs, summing to 22 s.", "Our DFT code, HSE06 single point (4 atoms, 144 k-points): 20 s on 16 vCPUs (AMD EPYC).", "Our DFT code, r²SCAN DFPT Γ-point phonons, permittivity and Born charges with their ground state (4 atoms, 196 k-points, 600-point k-mesh for the density and further k-points of its own for the field's response): 91 s on 4 vCPUs (AMD EPYC).", "pydefect, finite-size charge corrections, 12 runs: 2 to 3 s each on 4 vCPUs, summing to 32 s.", "Its runs, timed or not, include those on the perfect crystal, and the semilocal search for the defect's structures."]}}